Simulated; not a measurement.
{"formula": "Ba2ZnSbP", "space_group": "P2_1/m", "property": "large polarons", "method": {"name": "r²SCAN+rVV10, by Fröhlich's model and Feynman's solution of it, from the band masses, the Born charges and the vibrations at Γ, with the response to a field in r²SCAN", "program": "dft", "known_error": "In our tests on six simple semiconductors and halides, the electrons' coupling lay within 20% of the value that follows from measurements in five (listed by Devreese, arXiv:cond-mat/0004497) and was half of it in CuCl (whose measured phonon we took from memory), and holes, edges of d or f bands and compounds of Pb, Bi or Po weren't tested."}, "notes": ["Spin–orbit coupling is left out. Where an edge is made of the levels of Sb, other than s levels, it can change that carrier's mass severalfold, and the other values change with the mass.", "Masses are in electron masses, at the polar phonons' energy from each band edge, and α is the Fröhlich coupling. The model leaves out short-range forces, which can trap a carrier whatever its α.", "Here k is in the reciprocal vectors of the cell that is given.", "The remaining notes are on the crystal's structure and ground state.", "Without spin–orbit coupling, a narrow gap in r²SCAN+rVV10 of a compound of Sb, Te, Hg or Tl can be too wide as well as too narrow."], "caution": "Some of these results are doubtful; see the notes after them.", "structure": {"cell": {"a": 7.73, "b": 4.583, "c": 9.902, "beta": 106.8}, "sites": [["Ba", "2e", 0.1944, 0.25, 0.396], ["Ba", "2e", 0.2333, 0.25, 0.9665], ["Zn", "2e", 0.5196, 0.25, 0.7391], ["Sb", "2e", 0.6732, 0.25, 0.3034], ["P", "2e", 0.8245, 0.25, 0.8259]], "relaxed_in": "r²SCAN+rVV10", "starting_structure": "a calculated one from the Alexandria database"}, "values": {"electron_frohlich_coupling": null, "electron_polaron_binding_meV": null, "electron_polaron_mass_m_e": null, "hole_frohlich_coupling": 0.877, "hole_polaron_binding_meV": 17, "hole_polaron_mass_m_e": 0.29, "mean_longitudinal_polar_phonon_meV": 20}, "ground_state": {"method": "r²SCAN+rVV10", "program": "dft", "energy_above_hull_meV_per_atom": 8, "magnetic_order": "none"}, "notes_on_the_results": {"notes": ["ε∞ is 9.29 and ε₀ is 18.0, and 1/ε∞ − 1/ε₀, as a mean over directions, is 0.0531. The longitudinal polar modes that screen most lie between 11 and 44 meV. One mean stands for them only roughly.", "Electrons, at a point near k = (0.3, 0.46, −0.18): the conductivity mass is 0.55, and α uses ⟨√m⟩² = 0.61. Summed over the polar modes, α is 1.12, and with a mean phonon of 20 meV the length √(ħ/2mω) is 17.7 Å. The polaron is bound by 22.8 meV, and its mass is 0.69. By direction and band, the masses run from about 0.33 to 1.3 or more, so one mass stands for them only roughly. None of these numbers for the electrons counts as a value, since in r²SCAN+rVV10 another valley at Γ, or a flat stretch of the band, lies within 0.05 eV of their edge, and the model leaves that out.", "Holes, at Γ: the conductivity mass is 0.23, and α uses ⟨√m⟩² = 0.33. Summed over the polar modes, α is 0.88, and with a mean phonon of 19 meV the length √(ħ/2mω) is 24.3 Å. The polaron is bound by 17.3 meV, and its mass is 0.29. With the band's anisotropy, the coupling is taken to add to the polaron's mass as α = 1.16 would in a round band. By direction and band, the masses run from about 0.094 to 1.5 or more, so one mass stands for them only roughly.", "With so narrow a calculated gap, ε∞ and a light band's mass can be far off, and the polarons' values with them."]}, "run_times": {"this_property": ["r²SCAN+rVV10 finite-difference Γ-point phonons with their ground state (10 atoms, 120 k-points): 1.9 min on 16 vCPUs (AMD EPYC).", "r²SCAN DFPT permittivity and Born charges with their ground state (10 atoms, 120 k-points, further k-points of its own for the field's response): 97 s on 16 vCPUs (AMD EPYC).", "r²SCAN+rVV10 single point with band energies, 2 runs (10 atoms, 72 k-points): 15 s (bands at 105 k-points) and 20 s (bands at 392 k-points) on 16 vCPUs (AMD EPYC).", "r²SCAN+rVV10 single point with band energies, 2 runs (10 atoms, 72 k-points, bands at 5 k-points): 22 to 24 s each on 4 vCPUs (Intel Xeon).", "Together these used 69 vCPU-minutes."]}}